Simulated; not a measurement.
{"formula": "ZnSnAsP", "space_group": "I2_12_12_1", "property": "second-order optical susceptibility", "method": {"name": "r²SCAN perturbation theory to third order, for the electrons at low frequency with the ions held", "program": "The DFT code, with our own scripts for the figures over directions", "known_error": "In our tests on CdTe, ZnGeP₂, GaAs and ZnO, whose gaps in r²SCAN are under 1.5 eV, the largest entries were 1.2, 1.2, 1.35 and 3.2 times those measured with infrared light (ZnO's by Zu et al., arXiv:2304.14532), and a smaller entry was far rougher."}, "notes": ["The response has local fields but no excitons, and keeps r²SCAN's own gap, which is about 0.8 eV on its k-mesh, though a mesh can miss the band edges.", "d is half of χ⁽²⁾, in Voigt's notation with x, y and z along a, b and c. Symmetry, and Kleinman's at low frequency, gives the entries that aren't listed, and all change sign in the inverted crystal.", "A powder's d is Kurtz and Perry's root mean square over orientations, which ignores phase matching. The largest d is a size, without its sign.", "A direction in square brackets is a lattice vector's.", "The values leave out spin–orbit coupling."], "structure": {"cell": {"a": 5.737, "b": 5.766, "c": 11.557}, "sites": [["Zn", "4c", 0, 0.25, 0.1164], ["Sn", "4c", 0, 0.25, 0.6236], ["As", "4a", 0.779, 0, 0.25], ["P", "4b", 0.25, 0.0169, 0]], "relaxed_in": "r²SCAN", "starting_structure": "a calculated one, made by putting other elements into a structure from the Materials Project or the Crystallography Open Database and relaxing it with the learned potential PET-OMat"}, "values": {"powder_d_pm_per_V": 117, "largest_d_with_pump_and_harmonic_polarised_alike_pm_per_V": 160, "light_polarised_for_that_d": "along [221]", "d_pm_per_V": {"d14": 139}, "refractive_indices_for_light_polarised": {"along a": 3.452, "along b": 3.46, "along c": 3.455}, "miller_ratio_pm_per_V": 0.09}, "ground_state": {"method": "r²SCAN", "program": "dft", "energy_above_hull_meV_per_atom": 5, "magnetic_order": "none"}, "notes_on_the_results": {"notes": ["Miller's ratio is the powder's d over the cube of the mean linear susceptibility. The run bounds its own numerical error at 0.11 pm/V in an entry of d.", "The remaining notes are on the crystal's structure and ground state.", "At its size, the gap in r²SCAN is typically 20 to 40% too narrow, by our tests, and can be under half the real one."]}, "run_times": {"this_property": ["r²SCAN DFPT Raman tensors and χ⁽²⁾ with their ground state (8 atoms, 4×4×4 k-mesh, 9×9×9 k-mesh for the density and further k-points of its own for the field's response): 19 min on 16 vCPUs (AMD EPYC)."]}}